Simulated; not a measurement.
{"formula": "Bi6WO12", "space_group": "R-3", "property": "point defect", "of": {"defect": "O vacancy", "site": ["O", "18f", 0.0398, 0.2012, 0.3869]}, "method": {"name": "HSE06 supercell at one k-point, with the atoms held where r²SCAN+rVV10 left them after a search in PBEsol, and corrected for its size", "program": "VASP 6.6.1, with our DFT code for the band gap and the permittivities, and pydefect 0.10.1 for the correction", "known_error": "Seven anion vacancies' levels were 0.5 eV from measured ones on average."}, "notes": ["Charges from +2 to −2 were calculated, in a supercell of 76 atoms whose images lie 10.4 Å apart. There, at one mean-value k-point, away from Γ, VASP relaxed 14 defect structures with PBEsol, and then, with r²SCAN+rVV10, the best at each charge that the defect held. A relaxation stops, often at its first step in the second functional, once it is predicted to gain under 4 meV more in the first or 8 meV in the second, and that gain is counted. One that runs out of steps may have up to 50 meV left. The size correction (after Kumagai and Oba) uses a static permittivity of 37 to 82 by axis. Of two sites it is on the one that is lowest at a charge of +2, by 0.11 eV in PBEsol. Its other charges were started only there, and on another site its levels may differ.", "In such a compound of Bi and W, HSE06's gap may be too wide as well as too narrow, and the levels' depths err with it.", "The remaining notes are on the crystal's structure and ground state.", "Without spin–orbit coupling, a wide gap in r²SCAN+rVV10 of an oxide of Bi is typically within about 10% of the measured edge of absorption.", "With spin–orbit coupling a gap in r²SCAN+rVV10 is usually too narrow, so it needn't be nearer the real one than the gap without."], "caution": "Some of these results are doubtful; see the notes after them.", "values": {"host_band_gap_eV": 3.33, "stable_charges": null, "transition_levels": [{"charges": "+2/0", "above_valence_band_eV": 2.07, "below_conduction_band_eV": 1.25}, {"charges": "0/-2", "above_valence_band_eV": null, "below_conduction_band_eV": null}]}, "structure": {"cell": {"a": 10.357, "c": 9.315}, "sites": [["Bi", "18f", 0.0474, 0.2407, 0.6582], ["W", "3a", 0, 0, 0], ["O", "18f", 0.0423, 0.1704, 0.8835], ["O", "18f", 0.0398, 0.2012, 0.3869]], "relaxed_in": "r²SCAN+rVV10", "starting_structure": "a calculated one from the Alexandria database"}, "ground_state": {"method": "r²SCAN+rVV10", "program": "our DFT code", "energy_above_hull_meV_per_atom": 16, "magnetic_order": "none"}, "notes_on_the_results": {"notes": ["VASP then ran HSE06 on five of the defect's structures and on the perfect cell, with the atoms held. Those are the states that were stable in r²SCAN or might become so, and the hybrid hasn't tested any other charge. The valence-band top is the perfect cell's highest level, moved by r²SCAN's step from its k-point to the true top, and the gap of 3.3 eV is HSE06's by our DFT code. These values leave out spin–orbit coupling, which narrows the ground state's gap by 0.53 eV.", "The study in r²SCAN has these doubts. At a charge of −2, but for the move of the conduction-band bottom to HSE06's, electrons are bound hardly more deeply than in the perfect crystal, if at all, and may lie on the host. So that charge isn't counted. Whether a charge more negative than 0 is stable isn't known, since that turns on an energy that this method can't give. The hybrid ran only on its structures, so a level beside a charge of −2 isn't settled here either.", "As the Fermi level rises through the gap, the defect's charge seems to go from +2 to 0, then −2. (+2/0) lies 2.07 eV above the valence-band top and 1.25 eV below the conduction-band bottom. It takes more than one electron at once (negative U), and there the charge +1 lies 0.43 eV higher. (0/−2) isn't settled, and came out 2.73 eV above the valence-band top and 0.59 eV below the conduction-band bottom. It takes more than one electron at once (negative U), and there the charge −1 lies 0.22 eV higher.", "Counting from the valence-band top, the study from r²SCAN+rVV10's energies, in the same gap, has (+2/0) at 2.05 eV; (0/−2) at 2.66 eV. Not all of that study's levels are settled.", "At a charge of +2, its 3 nearest Bi (at first 2.16 to 2.56 Å away) move by 0.1 to 0.3 Å outwards. At a charge of 0, its 3 nearest Bi (at first 2.16 to 2.56 Å away) move by up to 0.2 Å outwards and 0.3 Å inwards. At a charge of −2, its 3 nearest Bi (at first 2.16 to 2.56 Å away) move by up to 0.1 Å outwards and 0.6 Å inwards."]}, "run_times": {"this_property": ["Our DFT code, r²SCAN single point, 2 runs (19 atoms): 6 s (54 k-points) and 16 s (162 k-points) on 4 vCPUs (Intel Xeon 6975P-C).", "Our DFT code, r²SCAN single point with band energies, 3 runs (19 atoms): from 12 s (54 k-points, bands at 40 k-points) to 15 s (54 k-points, bands at 47 k-points) on 4 vCPUs, summing to 39 s.", "Our DFT code, HSE06 single point with band energies (19 atoms, 54 k-points, bands at 3 k-points): 2.0 min on 16 vCPUs (AMD EPYC).", "Our DFT code, r²SCAN DFPT Γ-point phonons, permittivity and Born charges with their ground state (19 atoms, 4×4×4 k-mesh, further k-points of its own for the field's response): 67 s on 16 vCPUs (AMD EPYC).", "pydefect, finite-size charge corrections, 19 runs: 2 to 3 s each on 4 vCPUs, summing to 48 s.", "Its runs, timed or not, include those on the perfect crystal, and the semilocal search for the defect's structures."]}}